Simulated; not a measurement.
{"formula": "BaZnAsO", "space_group": "P-3m1", "property": "Bader charges", "method": {"name": "r²SCAN, with Bader's analysis of the density", "program": "our DFT code", "known_error": "In our tests on over 100 crystals, our DFT code's and VASP's mean charges of an element differed by 0.01 e in the median, and by about 0.3 e at most, in perchlorates, where our DFT code's match a calculation with all the electrons."}, "notes": ["A Bader charge is not an oxidation state: in a salt it's usually smaller, and in an alloy it also counts how the atoms share the space.", "Our own script averages the atoms' charges, and gives any maximum of the density on a bond between two like atoms of a non-metal or metalloid to those atoms.", "Electrons between the atoms, as in an electride, count as an atom's unless the density has a maximum there."], "caution": "The crystal's structure or ground state is in some doubt; see the notes after the results.", "values": {"mean_charges_e": {"Ba": 1.45, "Zn": 0.63, "As": -0.69, "O": -1.4}, "mean_basin_volumes_Å3": {"Ba": 25.7, "Zn": 15.8, "As": 29.1, "O": 16.6}}, "structure": {"cell": {"a": 4.423, "c": 10.302}, "sites": [["Ba", "2d", "1/3", "2/3", 0.1387], ["Zn", "2d", "1/3", "2/3", 0.6672], ["As", "2c", 0, 0, 0.3815], ["O", "2d", "1/3", "2/3", 0.8728]], "relaxed_in": "r²SCAN", "starting_structure": "a calculated one from the Alexandria database"}, "ground_state": {"method": "r²SCAN", "program": "our DFT code", "energy_above_hull_meV_per_atom": 94, "magnetic_order": "none"}, "notes_on_the_results": {"notes": ["The remaining notes are on the crystal's structure and ground state.", "The ground state's bands, in r²SCAN, touch or overlap only slightly, and that functional can close a real gap."]}, "run_times": {"this_property": ["Our DFT code, r²SCAN single point with Bader charges (8 atoms, 605 k-points): 21 s on 4 vCPUs (AMD EPYC)."]}}